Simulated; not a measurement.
{"formula": "CuFe2S3", "space_group": "Pnma", "property": "the elastic constants, and the bulk, shear and Young's moduli, in a hybrid", "method": {"name": "small strains in a hybrid, starting from the crystal as relaxed in r²SCAN0", "program": "dft", "run_in": "r²SCAN0", "as_run": ["The DFT code strained the relaxed crystal in r²SCAN0. Its stresses aren't corrected for its coarse k-mesh, since we make no such correction for a magnetic insulator."], "in_general": "The crystal is strained slightly along each independent direction, in the hybrid that relaxed it and its own magnetic order. Each cell's atoms are relaxed on a coarse k-mesh, and r²SCAN's change of stress on a fine one corrects for that, except in a magnetic or correlated insulator, or where a strain nearly closes r²SCAN's gap. The moduli are Hill's means at 0 K. The DFT code relaxes the crystal and each strained cell's atoms, and gives the stresses. Our own scripts combine them and fit the constants."}, "notes": ["The DFT code strained the relaxed crystal in r²SCAN0. Its stresses aren't corrected for its coarse k-mesh, since we make no such correction for a magnetic insulator."], "structure": {"cell": {"a": 6.289, "b": 11.231, "c": 6.545}, "sites": [["Cu", "4c", 0.1274, 0.25, 0.0867], ["Fe", "8d", 0.1386, 0.0861, 0.5818], ["S", "4c", 0.2629, 0.25, 0.4138], ["S", "8d", 0.2296, 0.5862, 0.4116]], "relaxed_in": "r²SCAN0", "starting_structure": "a measured one from the Crystallography Open Database"}, "values": {"bulk_modulus_in_GPa": 68, "shear_modulus_in_GPa": 24, "Young's_modulus_in_GPa": 65}, "notes_on_the_results": {"notes": ["Elastic constants in GPa (atoms relaxed under strains of about 1%, x along a and y in the plane of a and b): C₁₁ = 101, C₁₂ = 43.2, C₁₃ = 46.5, C₂₂ = 109, C₂₃ = 57.1, C₃₃ = 107, C₄₄ = 24.2, C₅₅ = 23.9, C₆₆ = 19.0.", "A polycrystal, by Hill's mean: bulk modulus 67.7 GPa, shear modulus 24.5 GPa, Young's modulus 65.5 GPa, Poisson's ratio 0.34."]}, "run_times": {"this_calculation": ["r²SCAN0 relaxation in a fixed cell for the elastic constants, 7 runs (24 atoms, 18 k-points, spin-polarised): from 2.4 min (3 steps) to 6.5 min (4 steps) on 16 vCPUs, summing to 25 min."]}}